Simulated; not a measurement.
{"formula": "K2LaBiS4", "space_group": "P2/m", "property": "effective masses", "method": {"name": "r²SCAN+rVV10 without spin–orbit coupling or phonons, as the bare bands' conductivity masses, averaged over each edge's carriers at 300 K", "program": "The DFT code and BoltzTraP2 26.3.1", "known_error": "Without spin–orbit coupling, masses in compounds of Tl, Pb, Bi, Po or At can be far off, and in our tests on two lead chalcogenides were about four times the measured ones or more."}, "notes": ["A carrier's mass is the harmonic mean over directions.", "The distance to the next band is the least at one k-point, among the states within 0.1 eV of the edge.", "Spin–orbit coupling on its heavy atoms can change the masses markedly.", "Values are capped at 50 mₑ. A heavier mass is only rough, and the interpolation's noise can make it far too light.", "Coordinates of k are in the reciprocal axes of the conventional cell.", "The remaining notes are on the crystal's structure and ground state.", "Without spin–orbit coupling, the gap in r²SCAN+rVV10 of a compound of Pb, Bi or Po can be far wider than the real one, as it is in PbTe and Bi₂Te₃.", "With spin–orbit coupling a gap in r²SCAN+rVV10 is usually too narrow, so it needn't be nearer the real one than the gap without."], "values": {"electron_mass_mₑ": 0.48, "electron_masses_by_direction_mₑ": {"along b": 0.21, "at 2° from the normal to the bc plane": 0.82, "at 2° from c": 2.8}, "electron_density_of_states_mass_mₑ": 0.76, "effective_density_of_conduction_states_at_300_K_per_cm3": 1.7e+19, "conduction_bottom_at": "zone-boundary point k = (0, 0, 0.5)", "distance_to_the_next_conduction_band_eV": 0.62, "hole_mass_mₑ": 1.3, "hole_masses_by_direction_mₑ": {"along a": 0.46, "along b": 4.3, "normal to the ab plane": "over 50"}, "hole_density_of_states_mass_mₑ": 4.1, "effective_density_of_valence_states_at_300_K_per_cm3": 2e+20, "valence_top_at": "zone-boundary point k = (0, 0.5, 0.5)", "distance_to_the_next_valence_band_eV": 0.43}, "structure": {"cell": {"a": 7.253, "b": 4.194, "c": 7.68, "beta": 108.34}, "sites": [["K", "1a", 0, 0, 0], ["K", "1e", 0.5, 0.5, 0], ["La", "1f", 0, 0.5, 0.5], ["Bi", "1g", 0.5, 0, 0.5], ["S", "2m", 0.2419, 0, 0.7133], ["S", "2n", 0.2661, 0.5, 0.2868]], "relaxed_in": "r²SCAN+rVV10", "starting_structure": "a calculated one from the Alexandria database"}, "ground_state": {"method": "r²SCAN+rVV10", "program": "dft", "energy_above_hull_meV_per_atom": 0, "magnetic_order": "none"}, "notes_on_the_results": {"notes": ["Holes, whose edge lies at the zone-boundary point k = (0, 0.5, 0.5): 0.46 mₑ along a, 4.29 along b and 150 normal to the ab plane, with a harmonic mean of 1.25. Their density-of-states mass, with all bands and valleys, is 4.05 mₑ. At the edge's own wavevector, the next band lies 0.64 eV lower. Among the states within 0.1 eV of the edge, that vertical distance falls to about 0.43 eV."]}, "run_times": {"this_property": ["r²SCAN+rVV10 single point with band energies, 5 runs (8 atoms, 48 k-points): from 5 s (bands at 75 k-points) to 9 s (bands at 257 k-points) on 16 vCPUs, summing to 34 s.", "r²SCAN+rVV10 single point with band energies (8 atoms, 48 k-points, bands at 1 k-point): 7 s on 4 vCPUs (Intel Xeon).", "BoltzTraP2, band interpolation and Boltzmann transport (8 atoms, 3 bands, 582 irreducible k-points): 5 s on 4 vCPUs (Intel Xeon).", "Together these used 9.9 vCPU-minutes."]}}